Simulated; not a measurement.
{"material": "amorphous Si₈₄Sr₁₆ oxide", "nominal_atomic_percent": {"O": 64.79, "Si": 29.58, "Sr": 5.63}, "how_its_cells_were_made": "The learned potential PET-MAD-S 1.6 cooled 6 melts of about 100 atoms (starting temperature 4000 to 4400 K) at 88 to 97 K/ps, with its pressure corrected to DFT's, to 45% of their starting temperature, and then to 300 K in a few ps. VASP, in r²SCAN+rVV10 without spin, then relaxed each glass's atoms and volume at 0 K. Springs kept the hot anions from pairing. So fast a quench leaves more disorder than a real glass has, and the composition may really crystallise or unmix.", "cells": 6, "density": {"method": "The volume that VASP's r²SCAN+rVV10 gave after the learned potential's quench.", "known_error": "It was 4% from the measured density (root mean square) in 45 oxide glasses and dense films.", "g_per_cm3": 2.68}, "thermal_conductivity": {"method": "Calculated by the harmonic theory of Allen and Feldman, in r²SCAN+rVV10 without spin, by our plane-wave PAW DFT code. That relaxed each cell's atoms again at its volume, to 0.003 eV/Å, and found its force constants by perturbation theory, at 500 eV and Γ. They were interpolated to 4×4×4 wavevectors, with the long-ranged forces of the Born charges. A mode's diffusivity sums its couplings to the others by the heat flux, and we gave that sum's delta function a Gaussian's standard deviation of 1.4 to 1.5 meV, which is four spacings of the lower half of the modes. The modes have Bose–Einstein statistics, and the structure is frozen at every temperature. Anharmonicity, the long free paths of sound waves, any electrons' heat and a film's interfaces are left out.", "known_error": "It usually reads low, and it failed its check on films. For about 55 bulk oxide glasses at room temperature, it gave a median 0.8 of the measured value, and 0.65 to 1.1 for eight in ten. About a quarter of those were measured as diffusivities, which we multiplied by our own heat capacities. For 19 oxide and nitride films the median was 0.8 too, but that range was 0.5 to 1.6, and it predicted the changes between one laboratory's films no better than assuming none. In–Zn and In–Ga–Zn oxides read 0.45 to 0.75, and no oxide of Hf or Zr could be checked. Other temperatures are nearly unchecked, and the cold values can be much lower still, as Si₃N₄'s was at 100 K.", "numerical_tests": "In tests on three to fourteen oxide cells each, other k-points, a higher cutoff or HSE06 moved the value at 300 K by under 2%. Twice the atoms moved Al₂O₃'s by 2%, and SiO₂'s by −1 ± 8%. VASP's force constants, with our own sum, agreed within 3% in two cells.", "at_300_k_w_per_m_k": 0.745, "its_standard_error_over_the_cells": 0.007, "by_cell_at_300_k_w_per_m_k": {"1": 0.717, "2": 0.764, "3": 0.749, "4": 0.765, "5": 0.735, "6": 0.741}, "thermal_diffusivity_at_300_k_mm2_per_s": 0.426, "by_temperature_w_per_m_k": {"100 K": 0.379, "150 K": 0.519, "200 K": 0.618, "250 K": 0.69, "300 K": 0.745, "400 K": 0.823, "500 K": 0.872, "600 K": 0.905}}, "minimum_thermal_conductivity": {"method": "Cahill and Pohl's formula, for comparison, with the speeds of sound from Voigt's averages of VASP's r²SCAN+rVV10 elastic constants. For those a learned potential proposed how the ions follow a strain.", "known_error": "For about 75 oxides and nitrides, the value at 300 K was a median 1.0 times the measured one, and 0.7 to 1.6 for eight in ten. Such cells' Young's moduli average about a fifth under the measured ones, so the speeds are probably a tenth low.", "longitudinal_and_transverse_speeds_km_per_s": [5.04, 3.08], "at_300_k_w_per_m_k": 0.93, "at_high_temperature_w_per_m_k": 1.0}, "thermodynamics": {"method": "Our harmonic sums over the same r²SCAN+rVV10 modes of our DFT code, at constant volume.", "known_error": "They weren't checked against measurements. They leave out anharmonicity, expansion, the glass transition and the configurational entropy.", "heat_capacity_j_per_g_k": {"100 K": 0.256, "150 K": 0.385, "200 K": 0.491, "250 K": 0.58, "300 K": 0.653, "400 K": 0.766, "500 K": 0.842, "600 K": 0.894}, "vibrational_entropy_at_300_k_j_per_k_and_mole_of_atoms": 15.8, "zero_point_energy_mev_per_atom": 98.2}, "vibrations": {"method": "Our sums over the same harmonic r²SCAN+rVV10 modes and Allen–Feldman diffusivities of our DFT code, with the cells pooled. A participation ratio is 1 where all atoms share a mode's energy equally.", "known_error": "They weren't checked against measurements. In four cells of various glasses, VASP's wavenumbers agreed within about 5 cm⁻¹ (root mean square). So small a cell describes the lowest band poorly, and overstates a localised mode's participation ratio.", "columns": ["per cent of the modes", "their mean diffusivity in mm²/s", "per cent of the conductivity at 300 K", "their mean participation ratio at Γ", "per cent of the infrared intensity at Γ, by the Born charges of every cell"], "by_wavenumber_per_cm": {"0 to 100": [8.0, 0.685, 20.8, 0.24, 0.4], "100 to 200": [13.2, 0.552, 26.6, 0.4, 1.3], "200 to 300": [11.9, 0.449, 18.0, 0.47, 1.7], "300 to 400": [12.6, 0.389, 14.8, 0.47, 4.1], "400 to 500": [12.3, 0.312, 10.1, 0.45, 10.8], "500 to 600": [4.9, 0.2, 2.2, 0.38, 2.8], "600 to 700": [4.5, 0.297, 2.4, 0.36, 3.0], "700 to 800": [6.3, 0.247, 2.2, 0.29, 4.7], "800 to 900": [4.9, 0.133, 0.8, 0.19, 5.5], "900 to 1000": [4.3, 0.084, 0.3, 0.1, 16.9], "1000 to 1100": [9.0, 0.173, 1.0, 0.22, 33.6], "1100 to 1200": [6.5, 0.272, 0.8, 0.2, 11.7], "1200 to 1300": [1.6, 0.237, 0.1, 0.07, 3.6]}}, "dielectric_response": {"method": "Perturbation theory in r²SCAN+rVV10 by our DFT code, on a shifted 2×2×2 mesh, with the ions' part from the harmonic modes at Γ. One soft mode can dominate that part in a cell, so these are medians over every cell.", "known_error": "These weren't themselves checked against measurements. In 356 oxide cells both constants were a median 2% above those of a method in VASP, whose static constant erred by about 25% against measured oxides. That one was 1.6 to 1.8 times too high for five of nine films with much La or Zr, and only 0.4 to 0.6 of the four highest measured constants, those of Nb₂O₅, SrTa₂O₆, LaLuO₃ and a bismuth borate.", "electronic_dielectric_constant": 2.34, "static_dielectric_constant": 5.53, "mean_born_charges_e": {"O": -1.66, "Si": 3.18, "Sr": 2.38}}, "run_times": ["r²SCAN+rVV10 relaxation, perturbation theory with a field and Allen–Feldman sums in our DFT code, 6 runs (99 to 102 atoms): 411 to 532 s each on 16 vCPUs (AMD EPYC)."]}